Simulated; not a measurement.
{"material": "amorphous SiO₂/largely crystalline HfO₂ with an oxide layer of 75% Eu and 25% U", "family": "dipole layers between amorphous silica and largely crystalline hafnia", "design": {"dopant": "Eu", "codopant": "U", "share": 25}, "added_cations_1e14_per_cm2": {"Eu": 5.44, "U": 1.81}, "method": "Learned potentials made this structure. NEP89 quenched the two films, and PET-MAD relaxed them, and then, with every mass set to 25 u, melted the middle of the stack at 5000 K, held it at 3200 K for 4.5 ps, cooled it to 1400 K in 9 ps and then to 100 K, and relaxed it. r²SCAN in VASP at 420 eV (PAW, Γ point, dipole correction) then relaxed it for up to 12 steps, towards 0.12 eV/Å. Atoms tagged 0 stayed where the potentials put them, and those tagged 2 moved as one body. A threshold shift is the vacuum step of a blank, which is the same stack with a layer of HfO₂, less this stack's. The learned potential is poor for open 4f shells, so it melted Y in place of Eu, and only the DFT relaxation tells the two apart. There Eu is trivalent, with its 4f electrons held in the core, so their levels are left out of the gap. Our DFT code has no PAW file of Eu, Gd or Yb with 4f in the core, so VASP calculated these cells. The undoped ones are our DFT code's.", "check_against_measurements": "This method missed its check: for six elements, differences between mean shifts were 0.32 V off, where 0.25 was allowed and predicting no change gives 0.44. That supports a large change's direction, and not its size. The other quantities are unchecked. No measured shift was compared for Eu. No measured shift was compared for U.", "limits": "There is no silicon channel, gate metal or fixed charge, and the layer was put at the interface by hand. The potentials have no explicit long-range electrostatics. PET-MAD's energies favour large dipoles more than r²SCAN's do, so it probably exaggerates differences between layers. The slab's free faces can set its gap. The melt's height is fixed by an assumed volume for each oxide, which the added thickness mostly repeats.", "note": "This is one small glass. Its step scatters from glass to glass by 0.6 to 1.2 V, depending on the layer, so only the mean of many is a prediction. A state's shares are of its weight inside VASP's PAW spheres, and another division would give other shares.", "zero_of_the_shifts": "The blank only adds HfO₂ to HfO₂, which should shift nothing, yet its vacuum step lies 0.26 ± 0.05 V from that of the stack with no layer, for an unknown cause. So the zero of these shifts is unsure by about that much, and those from the blank were mostly more negative than the measured ones.", "threshold_shift_of_all_cells_V": {"mean": -0.337, "standard_error": 0.071, "cells": 123, "mean_from_the_stack_with_no_layer": -0.099}, "r2SCAN": {"vacuum_step_hafnia_less_silica_eV": -1.206, "slab_gap_eV": 1.737, "highest_filled_state_shares": {"O": 0.88, "Si": 0.0, "Hf": 0.06, "U": 0.02, "Eu": 0.03}, "lowest_empty_state_shares": {"O": 0.06, "Si": 0.0, "Hf": 0.01, "U": 0.92, "Eu": 0.01}, "threshold_shift_V": 0.24, "largest_force_left_eV_per_angstrom": 0.742, "dopants": {"Eu": {"effective_coordination_number": 5.86, "oxygen_bond_angstrom": 2.331, "share_of_its_oxygens_on_Si": 0.52, "share_of_its_oxygens_on_Hf": 0.48}, "U": {"effective_coordination_number": 4.53, "oxygen_bond_angstrom": 1.999, "share_of_its_oxygens_on_Si": 0.2, "share_of_its_oxygens_on_Hf": 0.5}}, "Si_O_Si_bridges": 40, "oxygens_on_one_Si": 16, "O_O_bonds": 0}, "HSE06_on_that_structure": {"slab_gap_eV": 3.002}, "structure_from_the_learned_potentials": {"cell_angstrom": [10.5, 10.5, 30.0], "elements": "O Si Si Si O O O Si O O O O O O O Si O O Si Si O O Si O O Si O O Si O Si O Si O Si O O O Si O O O O O Si Si O O O Si O O O O Si O O Si O O O O O Si O Si O Si Si Si O O O O Hf O O O Hf Hf O Hf O Hf Hf O O Hf O O O O Hf O O O O Hf Hf O O O Hf O O Hf O O O O Hf O Hf Hf O O Hf Hf Hf O O O O O O O O O Hf O O Hf Hf Hf Hf O O O O Hf O O O O U Eu Eu Eu O O O Eu O O Eu O O O O U Eu O O O O O O", "tags": "00010101100101010011101101110001011110000001000010010101011110101100010112121211111222221212111212222222112122211212121121221211112122121122211111111111111111111111111", "positions_angstrom": [[7.743, 0.365, 5.777], [9.655, 6.299, 8.396], [7.18, 1.645, 6.652], [9.954, 7.414, 10.939], [1.966, 5.513, 5.979], [2.329, 3.472, 9.816], [10.245, 7.582, 7.611], [1.942, 8.784, 10.415], [2.414, 1.764, 11.61], [6.762, 8.245, 5.583], [7.498, 1.3, 8.23], [0.014, 2.406, 10.856], [8.402, 5.485, 7.745], [3.431, 8.472, 11.086], [0.429, 5.288, 8.318], [10.176, 2.479, 12.459], [3.124, 0.401, 7.004], [3.268, 7.054, 7.742], [1.856, 9.022, 16.016], [3.883, 2.144, 15.648], [4.715, 6.473, 9.907], [9.973, 4.476, 6.026], [2.506, 2.852, 12.893], [4.329, 6.517, 12.525], [5.882, 6.712, 7.57], [2.063, 6.079, 15.885], [9.313, 8.866, 11.04], [7.098, 10.289, 10.373], [1.796, 0.036, 7.874], [5.55, 1.588, 6.453], [4.544, 6.226, 8.328], [9.504, 1.909, 16.361], [3.195, 3.532, 8.42], [9.148, 6.507, 9.885], [3.992, 5.372, 13.603], [9.93, 1.062, 13.173], [1.221, 7.502, 16.003], [1.057, 1.199, 8.768], [6.973, 10.341, 8.779], [4.412, 6.795, 5.443], [4.245, 4.676, 7.946], [9.366, 8.758, 5.592], [4.045, 2.17, 8.529], [8.168, 5.623, 17.275], [7.913, 9.271, 6.172], [8.308, 4.665, 6.348], [7.144, 5.593, 5.544], [2.264, 9.379, 8.919], [1.209, 4.835, 16.465], [2.872, 6.86, 6.164], [5.365, 10.351, 8.421], [3.492, 4.079, 12.709], [7.734, 9.245, 7.821], [1.366, 9.775, 11.562], [6.051, 6.814, 5.958], [5.222, 5.012, 14.539], [7.751, 3.126, 6.322], [6.412, 9.826, 11.791], [0.967, 3.249, 13.151], [6.188, 7.085, 16.169], [3.357, 6.23, 16.921], [1.903, 3.441, 7.408], [1.008, 7.471, 10.355], [0.908, 4.65, 6.885], [3.701, 3.515, 16.466], [4.669, 7.392, 11.238], [0.64, 10.018, 6.902], [0.274, 8.526, 6.411], [4.538, 0.976, 7.571], [1.444, 2.132, 10.155], [1.712, 7.989, 5.774], [5.093, 0.137, 12.186], [1.192, 6.001, 18.896], [2.208, 5.849, 22.735], [0.068, 2.304, 20.141], [10.181, 2.353, 22.529], [5.345, 9.411, 16.05], [2.209, 9.349, 22.738], [4.735, 7.711, 17.399], [5.14, 5.801, 20.381], [6.289, 4.148, 20.901], [10.335, 5.573, 20.324], [1.566, 2.111, 18.744], [3.675, 9.348, 24.136], [6.339, 0.605, 23.034], [7.454, 2.356, 22.736], [4.927, 5.854, 22.552], [6.339, 7.603, 23.034], [7.201, 5.535, 12.331], [4.97, 0.602, 24.508], [8.996, 10.016, 15.124], [7.785, 4.105, 24.552], [9.992, 9.543, 20.413], [9.931, 3.873, 19.002], [0.699, 9.379, 18.804], [7.452, 9.354, 22.739], [0.879, 0.602, 20.94], [3.675, 2.347, 24.136], [8.932, 2.353, 24.116], [10.224, 7.603, 24.483], [7.783, 0.606, 24.551], [10.18, 5.852, 22.529], [3.674, 5.848, 24.134], [4.926, 9.353, 22.552], [0.698, 7.643, 20.832], [2.392, 0.307, 18.447], [2.527, 7.597, 24.552], [9.427, 0.797, 19.201], [2.527, 4.098, 24.552], [4.97, 7.599, 24.509], [1.095, 0.598, 23.017], [4.231, 0.939, 19.146], [1.96, 7.807, 19.223], [1.095, 4.098, 23.014], [6.064, 0.633, 20.904], [2.526, 0.598, 24.557], [5.342, 2.506, 20.14], [8.932, 5.852, 24.116], [5.556, 0.719, 17.395], [0.987, 4.0, 20.952], [10.225, 4.1, 24.484], [8.516, 6.038, 19.986], [10.222, 0.603, 24.484], [4.97, 4.102, 24.51], [5.947, 7.658, 20.919], [4.928, 2.355, 22.553], [8.45, 8.657, 19.776], [8.499, 8.539, 17.157], [4.995, 9.468, 20.416], [5.66, 9.199, 18.521], [2.209, 2.347, 22.738], [7.779, 7.118, 18.539], [1.094, 7.599, 23.014], [8.93, 9.352, 24.116], [9.457, 0.097, 17.2], [7.454, 5.853, 22.737], [3.791, 7.092, 19.468], [7.43, 10.002, 13.077], [7.785, 7.603, 24.551], [6.339, 4.104, 23.035], [10.18, 9.353, 22.529], [7.744, 3.809, 15.284], [5.491, 1.836, 15.55], [3.101, 1.927, 14.165], [8.497, 5.415, 13.529], [8.096, 1.724, 14.64], [9.584, 4.133, 16.745], [3.123, 10.294, 12.789], [7.4, 0.357, 16.746], [8.186, 7.609, 14.297], [6.001, 8.247, 11.534], [2.423, 4.177, 18.226], [3.468, 0.935, 16.71], [8.835, 3.276, 12.85], [6.105, 4.648, 16.446], [9.855, 5.331, 14.726], [5.899, 6.219, 18.511], [2.492, 9.329, 14.6], [9.917, 6.768, 12.424], [7.252, 8.849, 15.447], [9.689, 9.402, 13.01], [4.021, 4.102, 19.751], [2.885, 8.861, 17.378], [2.658, 5.877, 14.406], [6.136, 2.478, 18.323], [0.934, 10.257, 16.558], [3.009, 9.485, 19.996]]}, "structure_after_r2SCAN": {"cell_angstrom": [10.5, 10.5, 30.0], "elements": "O Si Si Si O O O Si O O O O O O O Si O O Si Si O O Si O O Si O O Si O Si O Si O Si O O O Si O O O O O Si Si O O O Si O O O O Si O O Si O O O O O Si O Si O Si Si Si O O O O Hf O O O Hf Hf O Hf O Hf Hf O O Hf O O O O Hf O O O O Hf Hf O O O Hf O O Hf O O O O Hf O Hf Hf O O Hf Hf Hf O O O O O O O O O Hf O O Hf Hf Hf Hf O O O O Hf O O O O U Eu Eu Eu O O O Eu O O Eu O O O O U Eu O O O O O O", "tags": "00010101100101010011101101110001011110000001000010010101011110101100010112121211111222221212111212222222112122211212121121221211112122121122211111111111111111111111111", "positions_angstrom": [[7.743, 0.365, 5.777], [9.655, 6.299, 8.396], [7.18, 1.645, 6.652], [9.952, 7.217, 11.026], [1.966, 5.513, 5.979], [2.311, 3.513, 9.794], [10.245, 7.582, 7.611], [1.922, 8.763, 10.388], [2.265, 1.838, 11.557], [6.762, 8.245, 5.583], [7.498, 1.3, 8.23], [-0.093, 2.536, 10.687], [8.402, 5.485, 7.745], [3.403, 8.481, 11.059], [0.429, 5.288, 8.318], [10.019, 2.605, 12.274], [3.124, 0.401, 7.004], [3.268, 7.054, 7.742], [1.542, 9.07, 15.787], [3.635, 2.215, 15.545], [4.711, 6.492, 9.904], [9.973, 4.476, 6.026], [2.305, 2.97, 12.8], [4.286, 6.587, 12.523], [5.882, 6.712, 7.57], [1.748, 6.114, 15.718], [9.328, 8.619, 11.434], [7.2, 10.23, 10.356], [1.796, 0.036, 7.874], [5.55, 1.588, 6.453], [4.544, 6.226, 8.328], [9.217, 1.885, 16.255], [3.195, 3.532, 8.42], [9.084, 6.606, 9.824], [3.804, 5.444, 13.539], [9.838, 1.169, 12.973], [0.889, 7.547, 15.81], [1.057, 1.199, 8.768], [6.973, 10.341, 8.779], [4.412, 6.795, 5.443], [4.245, 4.676, 7.946], [9.366, 8.758, 5.592], [4.045, 2.17, 8.529], [7.782, 5.56, 17.211], [7.913, 9.271, 6.172], [8.308, 4.665, 6.348], [7.144, 5.593, 5.544], [2.264, 9.379, 8.919], [1.04, 4.753, 16.196], [2.872, 6.86, 6.164], [5.365, 10.351, 8.421], [3.306, 4.183, 12.608], [7.734, 9.245, 7.821], [1.373, 9.852, 11.453], [6.051, 6.814, 5.958], [4.935, 5.051, 14.566], [7.751, 3.126, 6.322], [6.355, 9.901, 11.715], [0.773, 3.387, 13.006], [6.177, 7.167, 15.719], [2.942, 6.395, 16.872], [1.903, 3.441, 7.408], [0.991, 7.45, 10.412], [0.908, 4.65, 6.885], [3.527, 3.563, 16.391], [4.649, 7.42, 11.221], [0.64, 10.018, 6.902], [0.274, 8.526, 6.411], [4.538, 0.976, 7.571], [1.37, 2.198, 10.088], [1.712, 7.989, 5.774], [5.048, 0.299, 11.856], [0.525, 5.953, 18.402], [2.108, 5.742, 22.307], [-0.057, 2.23, 19.888], [10.081, 2.247, 22.1], [5.081, 9.445, 15.528], [2.109, 9.243, 22.31], [4.568, 7.788, 16.712], [4.846, 5.624, 19.996], [6.182, 4.044, 20.513], [9.94, 5.47, 19.982], [1.378, 2.067, 18.459], [3.574, 9.241, 23.707], [6.239, 0.498, 22.605], [7.354, 2.25, 22.308], [4.826, 5.748, 22.123], [6.239, 7.496, 22.606], [6.985, 5.55, 12.202], [4.869, 0.495, 24.08], [8.992, 10.058, 14.945], [7.684, 3.998, 24.124], [9.879, 9.415, 20.036], [9.403, 3.713, 18.992], [0.585, 9.204, 18.478], [7.351, 9.248, 22.31], [0.889, 0.45, 20.489], [3.574, 2.241, 23.707], [8.831, 2.247, 23.688], [10.123, 7.497, 24.055], [7.683, 0.499, 24.123], [10.08, 5.746, 22.1], [3.573, 5.742, 23.705], [4.826, 9.247, 22.124], [0.521, 7.53, 20.448], [2.166, 0.203, 18.275], [2.426, 7.491, 24.124], [9.322, 0.733, 18.982], [2.426, 3.992, 24.123], [4.87, 7.493, 24.08], [0.994, 0.492, 22.588], [4.111, 0.68, 18.883], [1.745, 7.513, 18.805], [0.994, 3.992, 22.585], [6.026, 0.48, 20.517], [2.426, 0.491, 24.128], [5.329, 2.353, 19.814], [8.831, 5.746, 23.688], [5.315, 0.58, 17.04], [0.918, 3.98, 20.493], [10.124, 3.993, 24.056], [8.205, 6.233, 19.728], [10.122, 0.496, 24.056], [4.87, 3.995, 24.082], [5.727, 7.528, 20.43], [4.827, 2.248, 22.124], [8.249, 8.796, 19.284], [8.305, 8.422, 16.793], [4.891, 9.37, 20.009], [5.5, 9.008, 18.042], [2.109, 2.24, 22.31], [7.373, 7.192, 18.26], [0.994, 7.493, 22.586], [8.83, 9.246, 23.688], [9.218, 0.079, 17.028], [7.353, 5.747, 22.308], [3.03, 6.207, 19.609], [7.157, 10.132, 13.132], [7.684, 7.496, 24.122], [6.239, 3.997, 22.606], [10.079, 9.246, 22.1], [7.557, 3.794, 15.099], [5.234, 1.872, 15.351], [2.871, 2.036, 14.06], [8.278, 5.413, 13.435], [7.907, 1.71, 14.361], [9.358, 4.138, 16.657], [3.146, 10.439, 12.666], [7.183, 0.217, 16.44], [8.255, 7.695, 13.878], [5.943, 8.317, 11.551], [2.206, 4.255, 18.187], [3.22, 0.963, 16.522], [8.625, 3.312, 12.639], [5.869, 4.385, 16.42], [9.592, 5.412, 14.715], [5.397, 6.294, 18.101], [1.897, 9.368, 14.248], [9.928, 6.145, 12.229], [7.243, 8.866, 15.052], [10.242, 9.504, 13.13], [4.004, 3.765, 19.365], [2.743, 8.937, 16.95], [2.47, 6.055, 14.272], [6.017, 2.286, 17.956], [0.702, 10.335, 16.388], [2.967, 9.058, 19.542]]}, "run_times": ["melt and quench of 2 cells with the learned potential PET-MAD, 64 runs (167 atoms): 3,577 to 6,317 s each on 4 vCPUs (AMD EPYC, Intel Xeon).", "r²SCAN relaxation in VASP, 128 runs (167 atoms): 1,064 to 16,756 s each on 16 vCPUs (AMD EPYC, Intel Xeon).", "HSE06 single point in VASP, 4 runs (167 atoms): 1,799 to 2,546 s each on 16 vCPUs (AMD EPYC)."]}